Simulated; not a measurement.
{"formula": "La3BS6", "space_group": "Cmc2_1", "property": "band gap", "method": {"name": "HSE06, without phonons or spin–orbit coupling, but for the values that name the coupling", "program": "dft", "known_error": "In our tests on 150 semiconductors to which it gave 1 to 4 eV, HSE06 missed the measured gap by 0.3 eV on average, and was up to about 1 eV too narrow in ionic ones."}, "notes": ["HSE06's band edges were sought on its k-mesh, at points where the ground state's bands lie at or near their edges, and where its own levels pointed to a narrower gap. So a place that symmetry doesn't fix is usually taken from those bands, and is only rough.", "Coordinates of k are in the reciprocal axes of the conventional cell."], "values": {"band_gap_eV": 2.73, "gap_type": "indirect", "valence_top_at": "zone-boundary point k = (0, 1, 0)", "conduction_bottom_at": "near k = (0, 1, 0.2)", "least_direct_gap_eV": 2.76, "least_direct_gap_at": "zone-boundary point k = (0, 1, 0)", "band_gap_with_spin_orbit_eV": 2.72}, "structure": {"cell": {"a": 11.072, "b": 13.703, "c": 6.537}, "sites": [["La", "4a", 0, 0.108, 0], ["La", "8b", 0.1845, 0.3962, 0.0666], ["B", "4a", 0, 0.3071, 0.622], ["S", "4a", 0, 0.2939, 0.3214], ["S", "4a", 0, 0.4431, 0.7262], ["S", "8b", 0.1431, 0.2472, 0.744], ["S", "8b", 0.1597, 0.0192, 0.2869]], "relaxed_in": "r²SCAN", "starting_structure": "a calculated one from the Alexandria database"}, "ground_state": {"method": "r²SCAN", "program": "dft", "energy_above_hull_meV_per_atom": 78, "band_gap_eV": 2.2, "magnetic_order": "none"}, "notes_on_the_results": {"notes": ["At their nearest, the two edges' k-points lie 0.19 Å⁻¹ apart.", "The gap with spin–orbit coupling is HSE06's, less the 0.01 eV that the coupling takes from the gap in r²SCAN on this structure."]}, "run_times": {"this_property": ["HSE06 single point with band energies (20 atoms, 24 k-points, bands at 4 k-points): 34 s on 16 vCPUs (AMD EPYC).", "r²SCAN+SOC single point with band energies (20 atoms, 24 k-points, with a search for the band edges over many further k-points): 2.2 min on 16 vCPUs (AMD EPYC).", "Together these used 44 vCPU-minutes.", "Of these, the runs added for a study of the band edges with spin–orbit coupling (methods run: r²SCAN+SOC) used 35 vCPU-minutes.", "A calculation may also rest on runs that weren't added for it."]}}